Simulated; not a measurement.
{"formula": "Co4SnS8", "space_group": "F-43m", "property": "Bader charges", "method": {"name": "r²SCAN, with Bader's analysis of the density", "program": "our DFT code", "known_error": "In our tests on over 100 crystals, our DFT code's and VASP's mean charges of an element differed by 0.01 e in the median, and by about 0.3 e at most, in perchlorates, where our DFT code's match a calculation with all the electrons."}, "notes": ["Sites are numbered by element in the order of the structure's list, and are given only where an element's atoms differ by 0.05 e or more.", "A Bader charge is not an oxidation state: in a salt it's usually smaller, and in an alloy it also counts how the atoms share the space.", "Our own script averages the atoms' charges, and gives any maximum of the density on a bond between two like atoms of a non-metal or metalloid to those atoms.", "The values leave out spin–orbit coupling."], "structure": {"cell": {"a": 9.742}, "sites": [["Co", "16e", 0.3808, 0.3808, 0.3808], ["Sn", "4a", 0, 0, 0], ["S", "16e", 0.1429, 0.1429, 0.1429], ["S", "16e", 0.6075, 0.6075, 0.6075]], "relaxed_in": "r²SCAN", "starting_structure": "a calculated one from the Alexandria database"}, "values": {"mean_charges_e": {"Co": 0.79, "Sn": 1.51, "S": -0.58}, "charges_of_unlike_sites_e": {"S1": -0.72, "S2": -0.45}, "mean_basin_volumes_Å3": {"Co": 9.4, "Sn": 19.1, "S": 21.8}}, "ground_state": {"method": "r²SCAN", "program": "our DFT code", "energy_above_hull_meV_per_atom": 48, "magnetic_order": "none"}, "notes_on_the_results": {"notes": ["The remaining notes are on the crystal's structure and ground state.", "At its size, the gap in r²SCAN is typically 20 to 40% too narrow, by our tests, and can be under half the real one."]}, "run_times": {"this_property": ["Our DFT code, r²SCAN single point with Bader charges (13 atoms, 6×6×6 k-mesh): 20 s on 4 vCPUs (AMD EPYC)."]}}